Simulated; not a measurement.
{"formula": "La2PtSi3", "space_group": "P6/mmm", "property": "relaxed structure and formation energy", "method": {"name": "r²SCAN", "program": "dft", "known_error": "On alloys and other crystals with few anions or none in our tests, it missed measured formation enthalpies by 0.05 eV per atom and volumes by 1.5% on average. Its competing phases and elements may have used any of our builds. Put on one zero, their energies agreed within 0.13 meV per atom in nine of ten, but about one magnetic run in fifty ended in another state."}, "notes": ["A learned potential took the relaxation's first steps, and DFT finished it. No distortion of lower symmetry was looked for, except any that an order of spins or orbitals brings, so the crystal may be unstable against one.", "The values with spin–orbit coupling rest on a further run, with no atom moved. All the others leave it out.", "The hull is built from a list of measured and predicted phases of these elements, in the same method. Most of those were relaxed by a learned potential and then loosely by DFT, which in a few left the potential's cell as it was.", "In our tests the cohesive energies of 22 transition metals missed by 0.4 eV per atom on average, and a compound carries its elements' errors in proportion.", "The states at the Fermi level are averaged over about 0.1 eV.", "A label such as La1 counts that element's sites, in the structure's order.", "The formation energy is relative to double hcp La, fcc Pt and diamond Si."], "values": {"formation_energy_eV_per_atom": -1.102, "energy_above_hull_meV_per_atom": 0, "cohesive_energy_eV_per_atom": 5.69, "band_gap_eV": 0.0, "states_at_fermi_level_per_eV_per_atom": 0.5, "unenhanced_sommerfeld_coefficient_mJ_per_K2_per_mol_of_atoms": 1.17, "density_g_per_cm3": 7.01, "volume_Å3_per_atom": 22.01, "magnetic_order": "none", "formation_energy_with_spin_orbit_eV_per_atom": -1.098, "band_gap_with_spin_orbit_eV": 0.0, "states_at_fermi_level_with_spin_orbit_per_eV_per_atom": 0.49, "dimensions_of_bonding": 3, "is_polar": false, "nearest_neighbours_Å": {"Si–Si": 2.38, "Pt–Si": 2.4, "La–Pt": 3.26, "La–Si": 3.26}, "neighbours": {"La1": "12 Si at 3.26 Å", "La2": "4 Pt at 3.26 Å and 8 Si at 3.27 Å", "Pt": "3 Si at 2.40 Å and 6 La at 3.26 Å", "Si": "2 Si at 2.38 Å, 1 Pt at 2.40 Å and 6 La (2 at 3.26 and 4 at 3.27 Å)"}, "lowest_mixture_of_other_formulas": [{"formula": "La3Pt2Si4", "space_group": "C2/m", "share_of_atoms": 0.682, "formation_energy_eV_per_atom": -1.132, "structure_is_from": "Alexandria"}, {"formula": "La6Si11", "space_group": "P2_1/c", "share_of_atoms": 0.258, "formation_energy_eV_per_atom": -0.733, "structure_is_by_analogy": true}, {"formula": "LaPtSi2", "space_group": "Cmcm", "share_of_atoms": 0.061, "formation_energy_eV_per_atom": -1.101, "structure_is_from": "the Materials Project"}], "energy_above_that_mixture_meV_per_atom": -75}, "structure": {"cell": {"a": 8.281, "c": 4.447}, "sites": [["La", "1a", 0, 0, 0], ["La", "3f", 0.5, 0, 0], ["Pt", "2d", "1/3", "2/3", 0.5], ["Si", "6m", 0.166, 0.332, 0.5]], "relaxed_in": "r²SCAN", "before_relaxation": {"source": "a calculated one, made by putting other elements into a structure from the Materials Project or the Crystallography Open Database and relaxing it with the learned potential PET-OMat", "space_group": "P6/mmm", "cell": {"a": 8.32, "c": 4.414}, "sites": [["La", "1a", 0, 0, 0], ["La", "3f", 0.5, 0, 0], ["Pt", "2d", "1/3", "2/3", 0.5], ["Si", "6m", 0.1661, 0.3322, 0.5]]}}, "notes_on_the_results": {"notes": ["Another structure of this formula, one from Alexandria in space group Fmmm, lies 3 meV per atom above the crystal, which counts as a tie, and has nearly the same volume.", "The relaxed crystal is itself among the listed phases, one from our own calculations.", "No lower state came from starting with parallel or opposed spins."]}, "run_times": {"relaxation_and_ground_state": ["The learned potential PET-MAD, first guess at the structure, which DFT may not use (12 atoms): 11 s on 4 vCPUs (AMD EPYC).", "r²SCAN single point, 12 runs: from 7 s (12 atoms, 45 k-points, spin-polarised) to 3.7 min (24 atoms, 100 k-points, spin-polarised, light settings) on 4 vCPUs, summing to 8.9 min.", "r²SCAN relaxation (12 atoms, 225 k-points, 4 steps): 23 s on 4 vCPUs (Intel Xeon Platinum 8375C).", "r²SCAN single point with band energies (12 atoms, 225 k-points, bands at 98 k-points): 31 s on 4 vCPUs (Intel Xeon 6975P-C).", "r²SCAN single point with density of states (12 atoms, 112 k-points, 896-point k-mesh for the density of states): 17 s on 4 vCPUs (Intel Xeon 6975P-C).", "r²SCAN+SOC single point with density of states (12 atoms, 112 k-points, 896-point k-mesh for the density of states): 22 s on 16 vCPUs (AMD EPYC).", "Together these used 47 vCPU-minutes."]}}